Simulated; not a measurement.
{"formula": "Zr2RuPtSb2", "space_group": "I-42d", "property": "relaxed structure and formation energy", "method": {"name": "r²SCAN", "program": "dft", "known_error": "On compounds other than oxides and halides in our tests, it missed measured formation enthalpies by 0.06 eV per atom and volumes by 1.6% on average. Its competing phases and elements may have used one too. Put on one zero, their energies agreed within 0.13 meV per atom in nine of ten, but about one magnetic run in fifty ended in another state."}, "notes": ["A learned potential took the relaxation's first steps, and DFT finished it. No distortion of lower symmetry was looked for, except any that an order of spins or orbitals brings, so the crystal may be unstable against one.", "The values with spin–orbit coupling rest on a further run, with no atom moved. All the others leave it out.", "The hull is built from a list of measured and predicted phases of these elements, in the same method. Most of those were relaxed by a learned potential and then loosely by DFT, which in a few left the potential's cell as it was.", "In our tests the cohesive energies of 22 transition metals missed by 0.4 eV per atom on average, and a compound carries its elements' errors in proportion.", "Our list of phases has no other structure of this formula, so none was compared.", "The gap in r²SCAN is typically 20 to 30% too narrow, by our tests."], "values": {"formation_energy_eV_per_atom": -1.026, "energy_above_hull_meV_per_atom": 0, "cohesive_energy_eV_per_atom": 5.77, "band_gap_eV": 1.43, "gap_is_direct": false, "least_direct_gap_eV": 1.56, "density_g_per_cm3": 9.41, "volume_Å3_per_atom": 21.24, "magnetic_order": "none", "formation_energy_with_spin_orbit_eV_per_atom": -1.018, "band_gap_with_spin_orbit_eV": 1.33, "least_direct_gap_with_spin_orbit_eV": 1.45, "dimensions_of_bonding": 3, "is_polar": false, "nearest_neighbours_Å": {"Ru–Sb": 2.71, "Zr–Ru": 2.73, "Zr–Pt": 2.76}, "neighbours": {"Zr": "2 Ru at 2.73 Å, 2 Pt at 2.76 Å and 6 Sb at 3.09 to 3.26 Å", "Ru": "4 Sb at 2.71 Å and 4 Zr at 2.73 Å", "Pt": "4 Zr at 2.76 Å and 4 Sb at 2.78 Å", "Sb": "2 Ru at 2.71 Å, 2 Pt at 2.78 Å and 6 Zr at 3.09 to 3.26 Å"}, "lowest_mixture_of_other_formulas": [{"formula": "Zr2Ru3Sb2", "space_group": "R3m", "share_of_atoms": 0.389, "formation_energy_eV_per_atom": -0.698, "structure_is_from": "OQMD"}, {"formula": "Zr3Pt4Sb4", "space_group": "I-42m", "share_of_atoms": 0.367, "formation_energy_eV_per_atom": -1.019, "structure_is_from": "OQMD"}, {"formula": "ZrSb", "space_group": "Cmcm", "share_of_atoms": 0.178, "formation_energy_eV_per_atom": -0.814, "structure_is_from": "the Materials Project"}, {"formula": "ZrPt", "space_group": "Cmcm", "share_of_atoms": 0.067, "formation_energy_eV_per_atom": -1.207, "structure_is_from": "the Materials Project"}], "energy_above_that_mixture_meV_per_atom": -155}, "structure": {"cell": {"a": 6.347, "c": 12.655}, "sites": [["Zr", "8d", 0.2464, 0.25, 0.125], ["Ru", "4a", 0, 0, 0], ["Pt", "4b", 0, 0, 0.5], ["Sb", "8d", 0.7597, 0.25, 0.125]], "relaxed_in": "r²SCAN", "before_relaxation": {"source": "a calculated one from the Open Quantum Materials Database", "space_group": "I-42d", "cell": {"a": 6.373, "c": 12.704}, "sites": [["Zr", "8d", 0.2457, 0.25, 0.125], ["Ru", "4a", 0, 0, 0], ["Pt", "4b", 0, 0, 0.5], ["Sb", "8d", 0.7592, 0.25, 0.125]]}}, "notes_on_the_results": {"notes": ["The formation energy is relative to ω-Zr (lower in r²SCAN than its usual form), hcp Ru, fcc Pt and rhombohedral Sb.", "The relaxed crystal is itself among the listed phases, one from OQMD.", "No moments survive from a start with parallel spins.", "The band gap is indirect, from Γ to a point near k = (0, 0, 0.83). The least direct gap lies at Γ. Here k is in the reciprocal axes of the conventional cell."]}, "run_times": {"relaxation_and_ground_state": ["The learned potential PET-MAD, first guess at the structure, which DFT may not use (12 atoms): 16 s on 4 vCPUs (AMD EPYC).", "r²SCAN single point, 3 runs (12 atoms): from 10 s (3×3×3 k-mesh) to 24 s (147 k-points) on 4 vCPUs (AMD EPYC), summing to 55 s.", "r²SCAN relaxation (12 atoms, 36 k-points, 5 steps): 23 s on 4 vCPUs (AMD EPYC).", "r²SCAN single point with band energies, 3 runs (12 atoms, 36 k-points): from 14 s (bands at 6 k-points) to 31 s (bands at 40 k-points) on 4 vCPUs (AMD EPYC), summing to 67 s.", "r²SCAN+SOC single point with band energies (12 atoms, 3×3×3 k-mesh, bands at 9 k-points): 16 s on 16 vCPUs (AMD EPYC).", "Together these used 15 vCPU-minutes."]}}